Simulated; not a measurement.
{"formula": "Gd2O2(SeO4)", "space_group": "I-42m", "property": "band gap", "method": {"name": "HSE06, without phonons or spin–orbit coupling", "program": "dft", "known_error": "In our tests on crystals other than halides to which it gave 4 to 6 eV, HSE06 missed 14 measured band gaps by 0.4 eV on average, nearly always too narrow, and 28 edges of absorption by as much, either way."}, "notes": ["HSE06's band edges were sought on its k-mesh, at points where the ground state's bands lie at or near their edges, and where its own levels pointed to a narrower gap. So a place that symmetry doesn't fix is usually taken from those bands, and is only rough.", "HSE06 with spin–orbit coupling isn't set up here for magnets.", "Coordinates of k are in the reciprocal axes of the conventional cell.", "The remaining notes are on the crystal's structure and ground state.", "r²SCAN can choose the wrong magnetic order, or give one to a crystal that really has none."], "caution": "The crystal's structure or ground state is in some doubt; see the notes after the results.", "values": {"band_gap_eV": 5.56, "gap_type": "indirect", "valence_top_at": "near k = (0.27, 0.27, 0)", "conduction_bottom_at": "Γ", "least_direct_gap_eV": 5.76, "least_direct_gap_at": "Γ", "band_gap_with_spin_orbit_eV": null}, "structure": {"cell": {"a": 4.084, "c": 15.123}, "sites": [["Gd", "4e", 0, 0, 0.3208], ["Se", "2a", 0, 0, 0], ["O", "4d", 0, 0.5, 0.25], ["O", "8i", 0.2242, 0.2242, 0.066]], "relaxed_in": "r²SCAN", "starting_structure": "a calculated one, made by putting other elements into a structure from the Materials Project or the Crystallography Open Database and relaxing it with the learned potential PET-OMat"}, "ground_state": {"method": "r²SCAN", "program": "dft", "energy_above_hull_meV_per_atom": 71, "band_gap_eV": 4.35, "magnetic_order": "antiferromagnetic"}, "notes_on_the_results": {"notes": ["The remaining notes are on the crystal's structure and ground state.", "The crystal lies 71 meV per atom above another structure of this formula, one built by analogy with a form of La₂SO₆, in space group C2/c."]}, "run_times": {"this_property": ["HSE06 single point with band energies (9 atoms, 75 k-points, bands at 6 k-points, spin-polarised): 33 s on 16 vCPUs (Intel Xeon)."]}}